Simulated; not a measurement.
{"formula": "Ba2CaAl2P4", "space_group": "C2/m", "property": "point defect", "of": {"defect": "Al on Ca's site"}, "method": {"name": "HSE06 supercell at one k-point, with the atoms held where r²SCAN+rVV10 left them after a search in PBEsol, and corrected for its size", "program": "VASP 6.6.1, with our DFT code for the band gap and the permittivities, and pydefect 0.10.1 for the correction"}, "notes": ["Charges from +1 to −1 were calculated, in a supercell of 54 atoms whose images lie 10.7 Å apart. There, at one mean-value k-point, away from Γ, VASP relaxed eleven defect structures with PBEsol, and then, with r²SCAN+rVV10, the best at each charge that the defect held. A relaxation stops, often at its first step in the second functional, once it is predicted to gain under 4 meV more in the first or 8 meV in the second, and that gain is counted. One that runs out of steps may have up to 50 meV left. The size correction (after Kumagai and Oba) uses a static permittivity of 14.5 to 17.1 by axis.", "Only the nearest neighbours are listed, so longer bonds may be left out.", "A shallow level's depth isn't the hybrid's own, since the model takes its mass and permittivity from the study in r²SCAN."], "caution": "Some of these results are doubtful; see the notes after them.", "values": {"host_band_gap_eV": 1.01, "stable_charges": [1, 0], "transition_levels": [{"charges": "+1/0", "above_valence_band_eV": 1.0, "below_conduction_band_eV": 0.02, "kind": "shallow donor"}]}, "structure": {"cell": {"a": 15.568, "b": 4.015, "c": 7.581, "beta": 109.69}, "sites": [["Ba", "4i", 0.1233, 0, 0.5421], ["Ca", "2a", 0, 0, 0], ["Al", "4i", 0.329, 0, 0.0229], ["P", "4i", 0.2109, 0, 0.1747], ["P", "4i", 0.4723, 0, 0.2469]], "relaxed_in": "r²SCAN+rVV10", "starting_structure": "a calculated one from the Alexandria database"}, "ground_state": {"method": "r²SCAN+rVV10", "program": "our DFT code", "energy_above_hull_meV_per_atom": 6, "magnetic_order": "none"}, "notes_on_the_results": {"notes": ["VASP then ran HSE06 on two of the defect's structures and on the perfect cell, with the atoms held. Those are the states that were stable in r²SCAN or might become so, and the hybrid hasn't tested any other charge. The valence-band top is the perfect cell's highest level, moved by r²SCAN's step from its k-point to the true top, and the gap of 1.0 eV is HSE06's by our DFT code.", "As the Fermi level rises through the gap, the defect's charge goes from +1 to 0. (+1/0) is shallow: no deeper state of its electron was found, and a hydrogen-like model with a calculated band mass of 0.34 free-electron masses binds it by roughly 0.018 eV. No negative state was found to be stable in the gap.", "Counting from the valence-band top, the study from r²SCAN+rVV10's energies, in the same gap, has (+1/0) shallow, about 0.018 eV from the conduction-band bottom by a hydrogen-like model.", "At a charge of +1, it has 5 P at 2.58 to 2.76 Å and 4 Al at 3.19 to 3.50 Å, where Ca had 6 P at 2.87 to 3.10 Å and 4 Al at 3.38 Å (of which 1 P is now 3.43 Å away), and lies 0.3 Å off the site.", "In HSE06 some of the charge is in a band at a charge of 0, so that state is left out.", "At a charge of −1 the extra electrons spread widely from each of the search's usual starting structures that settled in PBEsol, whose conduction band lies too low. So four distorted starting structures were relaxed again at a k-point where that band lies 0.05 eV higher. None gave a settled structure with those electrons localised in the gap. A DX centre isn't ruled out.", "These further numbers aren't settled. A state at a charge of 0 isn't counted, since some of the charge is in a band. If it is counted, then by HSE06's own states, at +1 and 0, (+1/0) lies 0.58 eV inside the conduction band. The energy of so spread an electron depends on the cell. At its one k-point, the perfect crystal's lowest empty level lies 0.87 eV above the conduction-band bottom, and the electron gains up to 0.10 eV by exchange with itself.", "The remaining notes are on the crystal's structure and ground state.", "At its size, the gap in r²SCAN+rVV10 is typically 20 to 40% too narrow, by our tests, and can be under half the real one."], "on_the_method": {"known_error": "This sort of defect wasn't checked systematically, but donors' levels deeper than 0.1 eV were 0.3 eV from measured ones on average, and anion vacancies' 0.5 eV."}}, "run_times": {"this_property": ["Our DFT code, r²SCAN single point, 2 runs (9 atoms): 9 s (48 k-points) and 17 s (200 k-points) on 4 vCPUs (AMD EPYC).", "Our DFT code, r²SCAN single point with band energies (9 atoms, 108 k-points, bands at 179 k-points): 9 s on 16 vCPUs (AMD EPYC).", "Our DFT code, r²SCAN single point with band energies, 2 runs (9 atoms, 108 k-points): 12 s (bands at 37 k-points) and 20 s (bands at 32 k-points) on 4 vCPUs (AMD EPYC).", "Our DFT code, HSE06 single point with band energies (9 atoms, 80 k-points, bands at 3 k-points): 2.0 min on 16 vCPUs (AMD EPYC).", "Our DFT code, r²SCAN single point with band energies (9 atoms, 96 k-points, bands at 4 k-points): 12 s on 4 vCPUs (AMD EPYC).", "Our DFT code, r²SCAN DFPT Γ-point phonons, permittivity and Born charges with their ground state (9 atoms, 200 k-points, 945-point k-mesh for the density and further k-points of its own for the field's response): 1.7 min on 16 vCPUs (AMD EPYC).", "pydefect, finite-size charge corrections, 10 runs: 2 to 3 s each on 4 vCPUs (Intel Xeon), summing to 21 s.", "Its runs, timed or not, include those on the perfect crystal, and the semilocal search for the defect's structures."]}}